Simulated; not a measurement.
{"formula": "Sr3ScIrO6", "space_group": "R-3c", "property": "electronic permittivity and Born charges", "method": {"name": "HSE06 perturbation theory, with the ions held, on the structure from r²SCAN", "program": "dft", "known_error": "In our tests of HSE06 on 19 crystals without moments, the electronic permittivity was typically 2% from the measured one, and at worst 35% too low."}, "notes": ["The indices and the reflectance, at normal incidence, hold well below the gap and above the vibrations, and the polarisability is by Clausius and Mossotti's relation. A single permittivity is a mean over directions, and the single index and the reflectance follow from the mean electronic permittivity. The principal indices are listed lowest first, and the birefringence is their spread.", "Tensors have x along a and y in the plane of a and b, and a Born tensor is that of the atom at its site's listed position, with a row for each direction of the field.", "The structure's stability wasn't tested in HSE06.", "The values leave out spin–orbit coupling.", "The remaining notes are on the crystal's structure and ground state.", "In our tests on compounds of Rh, Ir, Pd, Pt or Au with oxygen or a halogen, the gap in r²SCAN was typically 30 to 50% narrower than HSE06's, which may itself be too wide.", "With spin–orbit coupling a gap in r²SCAN is usually too narrow, so it needn't be nearer the real one than the gap without."], "structure": {"cell": {"a": 9.674, "c": 11.141}, "sites": [["Sr", "18e", 0.3692, 0, 0.25], ["Sc", "6a", 0, 0, 0.25], ["Ir", "6b", 0, 0, 0], ["O", "36f", 0.0198, 0.1731, 0.3799]], "relaxed_in": "r²SCAN", "starting_structure": "a guess, made by putting other elements into another crystal's structure, and relaxing or resizing it with learned potentials"}, "values": {"electronic_permittivity": 4.19, "refractive_index": 2.05, "principal_refractive_indices": [1.975, 1.975, 2.183], "birefringence": 0.208, "reflectance_below_the_gap": 0.118, "electronic_polarisability_Å3_per_formula_unit": 18.5, "electronic_permittivity_tensor": [[3.9, 0, 0], [0, 3.9, 0], [0, 0, 4.76]], "born_charges_e": [{"site": "Sr", "mean": 2.67, "tensor": [[2.76, 0, 0], [0, 2.95, 0.3], [0, 0.23, 2.31]]}, {"site": "Sc", "mean": 3.48, "tensor": [[2.17, 0, 0], [0, 2.17, 0], [0, 0, 6.11]]}, {"site": "Ir", "mean": 1.03, "tensor": [[0.9, -0.01, 0], [0.01, 0.9, 0], [0, 0, 1.29]]}, {"site": "O", "mean": -2.09, "tensor": [[-1.63, 0.44, -0.16], [0.37, -2.24, 0.32], [-0.23, 0.42, -2.39]]}]}, "ground_state": {"method": "r²SCAN", "program": "dft", "energy_above_hull_meV_per_atom": 0, "magnetic_order": "none"}, "run_times": {"this_property": ["HSE06 single point (22 atoms, 3×3×3 k-mesh): 17 s on 16 vCPUs (AMD EPYC).", "HSE06 DFPT permittivity and Born charges with their ground state (22 atoms, 3×3×3 k-mesh, further k-points of its own for the field's response): 77 s on 32 vCPUs (AMD EPYC).", "Together these used 46 vCPU-minutes."]}}